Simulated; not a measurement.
{"formula": "ZnSnP14", "space_group": "Pnma", "property": "point defect", "of": {"defect": "interstitial H"}, "method": {"name": "DD-RSH-CAM supercell at one k-point, with the atoms held where r²SCAN left them after a search in PBEsol, and corrected for its size", "program": "VASP 6.6.1, with our DFT code for the band gap and the permittivities, and pydefect 0.10.1 for the correction"}, "notes": ["Charges from +1 to −1 were calculated, in a supercell of 64 atoms whose images lie 9.8 Å apart. There, at one mean-value k-point, away from Γ, VASP relaxed twelve defect structures with PBEsol, and then, with r²SCAN, the best at each charge that the defect held. A relaxation stops, often at its first step in the second functional, once it is predicted to gain under 4 meV more in the first or 8 meV in the second, and that gain is counted. One that runs out of steps may have up to 50 meV left. The size correction (after Kumagai and Oba) uses a static permittivity of 9 to 29 by axis.", "VASP then ran DD-RSH-CAM on three of the defect's structures and on the perfect cell, with the atoms held. Those are the states that were stable in r²SCAN or might become so, and the hybrid hasn't tested any other charge. The valence-band top is the perfect cell's highest level, moved by r²SCAN's step from its k-point to the true top, and the gap of 1.9 eV is DD-RSH-CAM's by our DFT code. These values leave out spin–orbit coupling, which hardly changes the ground state's gap. DD-RSH-CAM's share of exact exchange falls from 100% at short range to 10% at long range, which is the inverse of the crystal's electronic permittivity, and is half way between at 0.4 Å.", "Only its likeliest places were calculated, so a lower one may have been missed. Only the nearest neighbours are listed, so longer bonds may be left out.", "The remaining notes are on the crystal's structure and ground state.", "The gap in r²SCAN is typically 20 to 30% too narrow, by our tests."], "values": {"host_band_gap_eV": 1.88, "stable_charges": [1, -1], "transition_levels": [{"charges": "+1/-1", "above_valence_band_eV": 1.42, "below_conduction_band_eV": 0.46}]}, "structure": {"cell": {"a": 12.928, "b": 9.809, "c": 10.717}, "sites": [["Zn", "4c", 0.1728, 0.25, -0.0061], ["Sn", "4c", 0.3252, 0.25, 0.5936], ["P", "4c", 0.0262, 0.25, 0.8453], ["P", "4c", 0.0951, 0.25, 0.3946], ["P", "4c", 0.3168, 0.25, 0.8468], ["P", "4c", 0.4516, 0.25, 0.2228], ["P", "8d", 0.0239, 0.5776, 0.8521], ["P", "8d", 0.0573, 0.0825, 0.7135], ["P", "8d", 0.0874, 0.5773, 0.4101], ["P", "8d", 0.1434, 0.0523, 0.1242], ["P", "8d", 0.1869, 0.0785, 0.3204]], "relaxed_in": "r²SCAN", "starting_structure": "a calculated one from the Materials Project"}, "ground_state": {"method": "r²SCAN", "program": "our DFT code", "energy_above_hull_meV_per_atom": 0, "magnetic_order": "none"}, "notes_on_the_results": {"notes": ["As the Fermi level rises through the gap, the defect's charge goes from +1 to −1. (+1/−1) lies 1.42 eV above the valence-band top and 0.46 eV below the conduction-band bottom. It takes more than one electron at once (negative U), and there the charge 0 lies 0.24 eV higher.", "Counting from the valence-band top, the study from r²SCAN's energies, in HSE06's gap of 1.9 eV, has (+1/−1) at 1.40 eV. That puts (+1/−1) 0.49 eV below HSE06's conduction-band bottom.", "At a charge of +1, it has 1 P at 1.43 Å. At a charge of −1, it has 1 P at 1.50 Å."], "on_the_method": {"known_error": "This sort of defect wasn't checked systematically, but donors' levels deeper than 0.1 eV were 0.4 eV from measured ones on average, and anion vacancies' 0.2 eV."}}, "run_times": {"this_property": ["Our DFT code, r²SCAN DFPT permittivity and Born charges with their ground state (64 atoms, 24 k-points, further k-points of its own for the field's response): 3.5 min on 16 vCPUs (AMD EPYC).", "Our DFT code, RPA@r²SCAN dielectric matrix at one q-point with its ground state (64 atoms, 1 k-point, 5,669 empty bands, 100 eV screening cutoff): 26 min on 16 vCPUs (AMD EPYC).", "Our DFT code, DD-RSH-CAM single point (64 atoms, 4 k-points): 4.5 min on 32 vCPUs (AMD EPYC).", "Our DFT code, DD-RSH-CAM's screened stand-in single point with band energies (64 atoms, 4 k-points, bands at 1 k-point): 5.4 min on 32 vCPUs (AMD EPYC).", "Our DFT code, r²SCAN single point (64 atoms, 8 k-points): 13 s on 16 vCPUs (AMD EPYC).", "Our DFT code, HSE06 single point with band energies (64 atoms, 4 k-points, bands at 1 k-point): 4.7 min on 32 vCPUs (AMD EPYC).", "Our DFT code, r²SCAN single point with band energies (64 atoms, 3×3×3 k-mesh, bands at 4 k-points): 23 s on 16 vCPUs (AMD EPYC).", "Our DFT code, r²SCAN DFPT Γ-point phonons, permittivity and Born charges with their ground state (64 atoms, 24 k-points, further k-points of its own for the field's response): 15 min on 16 vCPUs (AMD EPYC).", "Our DFT code, r²SCAN DFPT Γ-point phonons with their ground state (64 atoms, 72 k-points): 50 min on 16 vCPUs (AMD EPYC).", "pydefect, finite-size charge corrections, 14 runs: 2 to 3 s each on 4 vCPUs (AMD EPYC), summing to 40 s.", "Its runs, timed or not, include those on the perfect crystal, and the semilocal search for the defect's structures."]}}